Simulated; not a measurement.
{"formula": "BaCaBi4O8", "space_group": "R3m", "property": "relaxed structure and formation energy", "method": {"name": "r²SCAN", "program": "dft", "known_error": "On oxides and halides in our tests, it missed measured formation enthalpies by 0.07 eV per atom and volumes by 1% on average. Its competing phases and elements may have used any of our builds. Put on one zero, their energies agreed within 0.13 meV per atom in nine of ten, but about one magnetic run in fifty ended in another state."}, "notes": ["A learned potential took the relaxation's first steps, and DFT finished it. No distortion of lower symmetry was looked for, except any that an order of spins or orbitals brings, so the crystal may be unstable against one.", "The values with spin–orbit coupling rest on a further run, with no atom moved. All the others leave it out. In our tests on four compounds of Pb, formation energies lay 0.12 eV per atom below measured enthalpies on average without the coupling, and 0.03 below with it.", "The hull is built from a list of measured and predicted phases of these elements, in the same method. Most of those were relaxed by a learned potential and then loosely by DFT, which in a few left the potential's cell as it was.", "Without spin–orbit coupling, which lowers free atoms of Tl, Pb, Bi and Po, the cohesive energy is too high.", "A label such as Bi1 counts that element's sites, in the structure's order.", "The formation energy is relative to bcc Ba, fcc Ca, rhombohedral Bi and O₂ molecules.", "The gap in r²SCAN is typically 20 to 30% too narrow, by our tests.", "With spin–orbit coupling a gap in r²SCAN is usually too narrow, so it needn't be nearer the real one than the gap without."], "values": {"formation_energy_eV_per_atom": -1.724, "energy_above_hull_meV_per_atom": 129, "cohesive_energy_eV_per_atom": 4.29, "band_gap_eV": 1.59, "gap_is_direct": false, "least_direct_gap_eV": 2.08, "density_g_per_cm3": 7.39, "volume_Å3_per_atom": 18.32, "magnetic_order": "none", "formation_energy_with_spin_orbit_eV_per_atom": -1.595, "band_gap_with_spin_orbit_eV": 1.25, "least_direct_gap_with_spin_orbit_eV": 1.69, "dimensions_of_bonding": 3, "is_polar": true, "nearest_neighbours_Å": {"Bi–O": 2.18, "Ca–O": 2.37, "Ba–O": 2.55}, "neighbours": {"Ba": "4 O (3 at 2.55 and 1 at 2.56 Å) [BaO₄ tetrahedron, angles 106 to 113°]", "Ca": "6 O (3 at 2.37 and 3 at 2.43 Å) [CaO₆ octahedron, angles 77 to 97°]", "Bi1": "4 O (1 at 2.18 and 3 at 2.26 Å) [BiO₄ tetrahedron, angles 105 to 114°]", "Bi2": "6 O at 2.26 to 2.58 Å", "O1": "3 Bi at 2.31 Å and 1 Ba at 2.56 Å", "O2": "4 Bi (1 at 2.18 and 3 at 2.58 Å)", "O3": "3 Bi (1 at 2.26 and 2 at 2.55 Å) and 1 Ca at 2.37 Å", "O4": "2 Bi at 2.26 Å, 1 Ca at 2.43 Å and 1 Ba at 2.55 Å"}, "shortest_distances_of_other_pairs_Å": {"Bi–Bi": 3.51, "Ca–Bi": 3.53}, "lowest_mixture_of_other_formulas": [{"formula": "BaBi2O4", "space_group": "C2/m", "share_of_atoms": 0.5, "formation_energy_eV_per_atom": -1.831, "structure_is_by_analogy": true}, {"formula": "CaBi2O4", "space_group": "C2/c", "share_of_atoms": 0.5, "formation_energy_eV_per_atom": -1.875, "structure_is_from": "the Materials Project"}], "energy_above_that_mixture_meV_per_atom": 129}, "structure": {"cell": {"a": 7.097, "c": 17.643}, "sites": [["Ba", "3a", 0, 0, 0], ["Ca", "3a", 0, 0, 0.3725], ["Bi", "3a", 0, 0, 0.7525], ["Bi", "9b", 0.1649, 0.8351, 0.2084], ["O", "3a", 0, 0, 0.1453], ["O", "3a", 0, 0, 0.6288], ["O", "9b", 0.1555, 0.8445, 0.4518], ["O", "9b", 0.191, 0.809, 0.9438]], "relaxed_in": "r²SCAN", "before_relaxation": {"source": "a calculated one from the Alexandria database", "space_group": "R3m", "cell": {"a": 7.159, "c": 17.854}, "sites": [["Ba", "3a", 0, 0, 0], ["Ca", "3a", 0, 0, 0.3733], ["Bi", "3a", 0, 0, 0.7509], ["Bi", "9b", 0.1644, 0.8356, 0.209], ["O", "3a", 0, 0, 0.1445], ["O", "3a", 0, 0, 0.6245], ["O", "9b", 0.1574, 0.8426, 0.4547], ["O", "9b", 0.1915, 0.8085, 0.9463]]}}, "notes_on_the_results": {"notes": ["Through its 4 O, Ba shares corners with 3 Ca and 9 Bi. Through its 6 O, Ca shares edges with 6 Bi, and corners with 3 Ba and 3 Bi. Through its 4 O, Bi1 shares corners with 3 Ca and 9 Bi (Bi–O–Bi 119 to 127°). Through its 6 O, Bi2 shares edges with 2 Ca and 4 Bi, and corners with 3 Ba and 3 Bi (Bi–O–Bi 119 to 127°).", "Another structure of this formula, one from the Materials Project in space group P-31m, lies 63 meV per atom above the crystal.", "No moments survive from a start with parallel spins.", "The band gap is indirect, from the zone-boundary point k = (0.5, 0, 0.5) to Γ. The least direct gap lies at Γ. Here k is in the reciprocal axes of the conventional cell."]}, "run_times": {"relaxation_and_ground_state": ["The learned potential PET-MAD, first guess at the structure, which DFT may not use (14 atoms): 13 s on 4 vCPUs (AMD EPYC).", "r²SCAN single point, 3 runs (14 atoms): from 9 s (3×3×3 k-mesh) to 20 s (196 k-points) on 4 vCPUs (AMD EPYC), summing to 47 s.", "r²SCAN relaxation (14 atoms, 50 k-points, 6 steps): 25 s on 4 vCPUs (AMD EPYC).", "r²SCAN single point with band energies, 2 runs (14 atoms, 50 k-points): 13 s (bands at 8 k-points) and 19 s (bands at 33 k-points) on 4 vCPUs (AMD EPYC).", "r²SCAN+SOC single point with band energies, 2 runs (14 atoms, 3×3×3 k-mesh): 9 s (bands at 10 k-points) and 13 s (with a search for the band edges over many further k-points) on 16 vCPUs.", "Together these used 14 vCPU-minutes."]}}